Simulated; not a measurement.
{"formula": "PdSb", "space_group": "P2_1/m", "property": "optical response and colour of a metal", "method": {"name": "r²SCAN", "program": "dft", "known_error": "In our tests on 21 metals, its reflectance near 633 nm missed the measured one by 4 percentage points in the median, but by 19 to 28 in copper, TiN and AuAl₂, and in an earlier test by 38 in VN."}, "notes": ["The spectrum is that of independent particles, without local fields or spin–orbit coupling. The free electrons' damping isn't calculated, but taken as 0.1 eV. The transitions between bands are smeared by 0.1 eV, and their lifetimes, which would smooth peaks and dips, are left out.", "A reflectance is a flat surface's at normal incidence, and the colour is that of its mirror reflection in daylight. They and ε are means over polarisations. The film is free-standing and has that mean ε, and the sunlight is AM1.5G. The sphere is far smaller than the wavelength, and a value for a range is a mean over photon energy.", "The lowest plasmon is taken as the first energy at which ε₁ rises through zero with an ε₂ under 2, or under 5 if that zero is sharp. The strongest peak of energy loss can lie far higher. Over 8 eV ε₁ often grazes zero, so the plasmon can be many eV wide, and another zero could have counted. Its energy hasn't been tested against measurement."], "structure": {"cell": {"a": 4.037, "b": 3.724, "c": 5.434, "beta": 103.31}, "sites": [["Pd", "2e", 0.168, 0.25, 0.1878], ["Sb", "2e", 0.3152, 0.25, 0.7089]], "relaxed_in": "r²SCAN", "starting_structure": "a calculated one from the Alexandria database"}, "values": {"unscreened_plasma_energy_of_free_electrons_eV": 6.8, "least_unscreened_plasma_energy_over_polarisations_eV": 5.73, "polarisation_of_plasmon_and_onset": "in the direction in which the crystal conducts best", "lowest_plasmon_eV": 16.18, "interband_onset_eV": null, "reflectance_percent": {"450 nm": 62, "550 nm": 68, "633 nm": 70, "650 nm": 71}, "permittivity_at_633_nm": {"ε1": -14, "ε2": 20}, "interband_ε2": {"0.5 eV": 60, "0.75 eV": 56, "1 eV": 43, "1.25 eV": 31, "1.5 eV": 28, "2 eV": 19, "3 eV": 11, "5 eV": 7.1}, "plasmonic_quality_−ε1/ε2_at_633_nm": 0.69, "colour_CIELAB": {"L*": 86, "a*": -1, "b*": 5, "C*": 5}, "sunlight_absorbed_by_an_opaque_piece_percent": 28, "daylight_through_a_10_nm_film_percent": 22, "width_of_hyperbolic_range_eV": 0.0, "absorption_of_a_small_sphere_in_water_um2_per_um3": {"400 to 700 nm": 16, "700 to 1350 nm": 3.4}, "mean_interband_ε2_from_800_to_2500_nm": 43}, "ground_state": {"method": "r²SCAN", "program": "dft", "energy_above_hull_meV_per_atom": 102, "magnetic_order": "none"}, "notes_on_the_results": {"notes": ["The free electrons' plasma energy is 6.80 eV (7.6 at 29° from a, 6.9 along b and 5.7 at 42° from c). The plasmon is given for light polarised in the direction in which the crystal conducts best. With the transitions between bands, the lowest plasmon lies at 16.18 eV, where that polarisation's ε₁ rises through zero and ε₂, with the free electrons' part, is 0.94.", "For light polarised in the direction in which the crystal conducts best, the ε₂ of the transitions between bands is already over 1 at 0.3 eV, the lowest energy that is looked at, so no onset is given. A clear window, in which it stays under 1 just above the plasmon, is looked for only where the plasmon lies under 5 eV.", "At 633 nm, by axis, ε is −19 + 17i at 12° from a, −18 + 21i along b and −4.8 + 23i at 26° from c. Depending on the polarisation, the reflectance runs from 60 to 76%, a contrast of 16 points.", "The absorption of a small sphere of it in water has no strong, clear peak between 0.5 and 5 eV, but rises to 75 μm² per μm³ by 5 eV. The sphere's plasmon needs ε₁ near −3.5 and a small ε₂.", "The remaining notes are on the crystal's structure and ground state.", "The crystal lies 102 meV per atom above another structure of this formula, a measured one (COD 1538673) in space group P6_3/mmc."]}, "run_times": {"this_property": ["r²SCAN single point with independent-particle optics (4 atoms, 704 k-points, 69 bands, k·p interpolation between the k-points): 2.2 min on 4 vCPUs (Intel Xeon)."]}}